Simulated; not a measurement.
{"formula": "MgZnO2", "space_group": "R-3m", "property": "point defect", "of": {"defect": "Al on Zn's site"}, "method": {"name": "r²SCAN supercell at one k-point, searched from several starting structures in PBEsol, corrected for its size, and set against HSE06's band edges", "program": "VASP 6.6.1, with our DFT code for the band edges and the permittivity, and pydefect 0.10.1 for the correction", "known_error": "Twenty donors' levels were 0.15 eV from measured ones on average, but the seven deeper than 0.1 eV were 0.4 off and the worst 1.4; formation energies were 0.5 eV off for Schottky and Frenkel pairs, nearly all in halides, and a like calculation of neutral oxygen vacancies was 0.8 eV off."}, "notes": ["Charges from +1 to −1 were calculated, in a supercell of 80 atoms whose images lie 9.9 Å apart. There, at one mean-value k-point, away from Γ, VASP relaxed nine defect structures with PBEsol, and then, with r²SCAN, the best at each charge that the defect held. A relaxation stops, often at its first step in the second functional, once it is predicted to gain under 4 meV more in the first or 8 meV in the second, and that gain is counted. One that runs out of steps may have up to 50 meV left. The size correction (after Kumagai and Oba) uses a static permittivity of 14.0 to 16.5 by axis.", "The remaining notes are on the crystal's structure and ground state.", "The gap in r²SCAN is typically 20 to 30% too narrow, by our tests."], "caution": "Some of these results are doubtful; see the notes after them.", "values": {"host_band_gap_eV": 4.47, "stable_charges": [1, 0], "transition_levels": [{"charges": "+1/0", "above_valence_band_eV": 4.45, "below_conduction_band_eV": 0.02, "kind": "shallow donor"}], "formation_energy_with_fermi_level_at_valence_band_top_eV": {"+1": -2.65, "0": 1.8}, "formation_energy_with_fermi_level_in_mid_gap_eV": -0.41, "growth_for_these_energies": {"favours_the_defect": "most", "chemical_potentials_from_elements_at_0_K_eV": {"Al": -3.59, "Zn": 0.0}, "in_equilibrium_with": ["the phases into which the crystal would decompose, in its place", "elemental Zn", "solid ZnO from the Materials Project", "solid ZnAl₂O₄ from the Materials Project"]}}, "structure": {"cell": {"a": 3.001, "c": 14.626}, "sites": [["Mg", "3a", 0, 0, 0], ["Zn", "3b", 0, 0, 0.5], ["O", "6c", 0, 0, 0.2523]], "relaxed_in": "r²SCAN", "starting_structure": "a calculated one from the Alexandria database"}, "ground_state": {"method": "r²SCAN", "program": "our DFT code", "energy_above_hull_meV_per_atom": 50, "magnetic_order": "none"}, "notes_on_the_results": {"notes": ["Aligned by the mean electrostatic potential, HSE06's valence-band top lies 0.92 eV below r²SCAN's, and its conduction-band bottom 0.19 eV above r²SCAN's, whose gap is 3.36 eV with the supercell's settings. Unless it is said below, a deep level stays put while those edges move, so its depth changes by that edge's shift.", "The level (+1/0) is shallow: no deeper state of its electron was found by a search that began in PBEsol, and a hydrogen-like model with a calculated band mass of 0.3 free-electron masses binds it by roughly 0.017 eV.", "At a charge of +1, it has 6 O at 1.98 Å, where Zn had 6 O at 2.14 Å.", "These energies put the crystal 50 meV per atom above its competing phases of other formulas, so it is taken as level with them, which narrows the chemical potentials' range or fixes them.", "At a charge of −1 the extra electrons spread widely from each of the search's usual starting structures that settled in PBEsol, whose conduction band lies too low. So three distorted starting structures were relaxed again at a k-point where that band lies 1.14 eV higher. None gave a settled structure with those electrons localised in the gap. A DX centre isn't ruled out.", "O₂ is taken as no richer than at 1000 K and 1 bar, and all else is at 0 K. With the Fermi level less than 2.65 eV above the valence-band top its energy is below zero, so it would form until it had pushed the Fermi level back. No growth is in equilibrium with so unstable a crystal. Its own atoms' chemical potentials are on average 0.05 eV higher than those that are used, and one element's may be many times that, which would shift the formation energies, but not the levels.", "Only the nearest neighbours are listed, so longer bonds may be left out. HSE06 often makes so wide a gap too narrow, by a few tenths of an eV or, in the widest, by over 2 eV, so levels may lie further from one edge or both than is given, and one just inside the true gap may be missed. The edges' error also passes into the formation energies of charged states, and of those with a shallow or localised carrier."]}, "run_times": {"this_property": ["Our DFT code, r²SCAN single point (4 atoms, 256 k-points): 5 s on 4 vCPUs (AMD EPYC).", "Our DFT code, HSE06 single point with band energies (4 atoms, 196 k-points, bands at 2 k-points): 9 s on 16 vCPUs (AMD EPYC).", "Our DFT code, r²SCAN single point with band energies (4 atoms, 500 k-points, bands at 4 k-points): 3 s on 4 vCPUs (AMD EPYC).", "Our DFT code, r²SCAN DFPT Γ-point phonons, permittivity and Born charges with their ground state (4 atoms, 256 k-points, further k-points of its own for the field's response): 10 s on 4 vCPUs (AMD EPYC).", "pydefect, finite-size charge corrections, 8 runs: 2 s each on 4 vCPUs (Intel Xeon), summing to 16 s.", "Its runs, timed or not, include those on the perfect crystal, and any on an element, but not those behind its hull of competing phases."]}}